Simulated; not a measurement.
{"formula": "Na6SnI8", "space_group": "Fm-3m", "property": "band gap", "method": {"name": "HSE06, without phonons or spin–orbit coupling, but for the values that name the coupling", "program": "dft", "known_error": "In our tests on 31 oxides and halides of Zn, Cd, Ga, In, Ge, Sn or Sb, HSE06's gap was nearly always narrower than the measured one, by 0.55 eV on average."}, "notes": ["The change that spin–orbit coupling makes to the gap is from HSE06 made self-consistent with it."], "values": {"band_gap_eV": 3.37, "gap_type": "indirect", "valence_top_at": "W", "conduction_bottom_at": "L", "least_direct_gap_eV": 3.58, "least_direct_gap_at": "L", "band_gap_with_spin_orbit_eV": 3.26, "least_direct_gap_with_spin_orbit_eV": 3.46}, "structure": {"cell": {"a": 12.773}, "sites": [["Na", "24d", 0, 0.25, 0.25], ["Sn", "4a", 0, 0, 0], ["I", "8c", 0.25, 0.25, 0.25], ["I", "24e", 0.2499, 0, 0]], "relaxed_in": "r²SCAN+rVV10", "starting_structure": "a calculated one from the Alexandria database"}, "ground_state": {"method": "r²SCAN+rVV10", "program": "dft", "energy_above_hull_meV_per_atom": 2, "band_gap_eV": 2.95, "band_gap_with_spin_orbit_eV": 2.85, "magnetic_order": "none"}, "run_times": {"this_property": ["HSE06 single point with band energies, 2 runs (15 atoms): 15 s (2×2×2 k-mesh, bands at 1 k-point) and 43 s (16 k-points, bands at 2 k-points) on 16 vCPUs (Intel Xeon).", "HSE06+SOC single point with band energies (15 atoms, 2×2×2 k-mesh, bands at 1 k-point): 50 s on 32 vCPUs (Intel Xeon).", "Together these used 42 vCPU-minutes."]}}